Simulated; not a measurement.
{"formula": "La2PtAl3", "space_group": "P6_3/mmc", "property": "relaxed structure and formation energy", "method": {"name": "r²SCAN", "program": "dft", "known_error": "On alloys and other crystals with few anions or none in our tests, it missed measured formation enthalpies by 0.05 eV per atom and volumes by 1.5% on average. Its competing phases and elements may have used any of our builds. Put on one zero, their energies agreed within 0.13 meV per atom in nine of ten, but about one magnetic run in fifty ended in another state."}, "notes": ["A learned potential took the relaxation's first steps, and DFT finished it. No distortion of lower symmetry was looked for, except any that an order of spins or orbitals brings, so the crystal may be unstable against one.", "The values with spin–orbit coupling rest on a further run, with no atom moved. All the others leave it out.", "The hull is built from a list of measured and predicted phases of these elements, in the same method. Most of those were relaxed by a learned potential and then loosely by DFT, which in a few left the potential's cell as it was.", "In our tests the cohesive energies of 22 transition metals missed by 0.4 eV per atom on average, and a compound carries its elements' errors in proportion.", "The states at the Fermi level are averaged over about 0.1 eV.", "The formation energy is relative to double hcp La, fcc Pt and fcc Al.", "Our list of phases has no other structure of this formula, so none was compared."], "values": {"formation_energy_eV_per_atom": -0.803, "energy_above_hull_meV_per_atom": 32, "cohesive_energy_eV_per_atom": 4.86, "band_gap_eV": 0.0, "states_at_fermi_level_per_eV_per_atom": 0.63, "unenhanced_sommerfeld_coefficient_mJ_per_K2_per_mol_of_atoms": 1.49, "density_g_per_cm3": 7.19, "volume_Å3_per_atom": 21.31, "magnetic_order": "none", "formation_energy_with_spin_orbit_eV_per_atom": -0.798, "band_gap_with_spin_orbit_eV": 0.0, "states_at_fermi_level_with_spin_orbit_per_eV_per_atom": 0.64, "dimensions_of_bonding": 3, "is_polar": false, "nearest_neighbours_Å": {"Pt–Al": 2.67, "La–La": 3.1}, "neighbours": {"La": "4 La (1 at 3.10 and 3 at 3.59 Å), 9 Al (3 at 3.27 and 6 at 3.32 Å) and 3 Pt at 3.44 Å", "Pt": "6 Al at 2.67 Å and 6 La at 3.44 Å [icosahedron]", "Al": "2 Pt at 2.67 Å, 4 Al (2 at 2.77 and 2 at 3.10 Å) and 6 La (2 at 3.27 and 4 at 3.32 Å) [icosahedron]"}, "lowest_mixture_of_other_formulas": [{"formula": "LaPtAl2", "space_group": "Cmcm", "share_of_atoms": 0.667, "formation_energy_eV_per_atom": -1.019, "structure_is_by_analogy": true}, {"formula": "LaAl", "space_group": "Cmcm", "share_of_atoms": 0.333, "formation_energy_eV_per_atom": -0.466, "structure_is_from": "the Materials Project"}], "energy_above_that_mixture_meV_per_atom": 32}, "structure": {"cell": {"a": 5.87, "c": 8.569}, "sites": [["La", "4f", "1/3", "2/3", 0.0694], ["Pt", "2a", 0, 0, 0], ["Al", "6h", 0.8428, 0.6856, 0.25]], "relaxed_in": "r²SCAN", "before_relaxation": {"source": "a calculated one from the Alexandria database", "space_group": "P6_3/mmc", "cell": {"a": 5.86, "c": 8.623}, "sites": [["La", "4f", "1/3", "2/3", 0.0696], ["Pt", "2a", 0, 0, 0], ["Al", "6h", 0.8405, 0.681, 0.25]]}}, "notes_on_the_results": {"notes": ["The relaxed crystal is itself among the listed phases, one from Alexandria.", "No lower state came from starting with parallel or opposed spins. The first, coarse run had moments, which died in the relaxation."]}, "run_times": {"relaxation_and_ground_state": ["The learned potential PET-MAD, first guess at the structure, which DFT may not use (12 atoms): 12 s on 4 vCPUs (AMD EPYC).", "r²SCAN single point, 9 runs (12 atoms): from 10 s (144 k-points, light settings) to 24 s (144 k-points, spin-polarised, light settings) on 4 vCPUs (AMD EPYC), summing to 2.5 min.", "r²SCAN single point, 2 runs (24 atoms, 72 k-points, spin-polarised, light settings): 16 to 22 s each on 16 vCPUs (AMD EPYC).", "r²SCAN relaxation, 2 runs (12 atoms, 245 k-points, spin-polarised, 6 steps): 17 s each on 16 vCPUs (AMD EPYC).", "r²SCAN single point with band energies (12 atoms, 245 k-points, bands at 100 k-points): 10 s on 16 vCPUs (AMD EPYC).", "r²SCAN single point with density of states (12 atoms, 100 k-points, 800-point k-mesh for the density of states): 20 s on 4 vCPUs (AMD EPYC).", "r²SCAN+SOC single point with density of states (12 atoms, 100 k-points, 800-point k-mesh for the density of states): 19 s on 16 vCPUs (AMD EPYC).", "Together these used 39 vCPU-minutes."]}}